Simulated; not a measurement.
{"formula": "Ac3SbN2", "space_group": "Cmcm", "property": "Bader charges", "method": {"name": "r²SCAN+rVV10, with Bader's analysis of the density", "program": "our DFT code", "known_error": "In our tests on over 100 crystals, our DFT code's and VASP's mean charges of an element differed by 0.01 e in the median, and by about 0.3 e at most, in perchlorates, where our DFT code's match a calculation with all the electrons."}, "notes": ["Sites are numbered by element in the order of the structure's list, and are given only where an element's atoms differ by 0.05 e or more.", "A Bader charge is not an oxidation state: in a salt it's usually smaller, and in an alloy it also counts how the atoms share the space.", "Our own script averages the atoms' charges, and gives any maximum of the density on a bond between two like atoms of a non-metal or metalloid to those atoms.", "The values leave out spin–orbit coupling.", "The remaining notes are on the crystal's structure and ground state.", "The gap in r²SCAN+rVV10 is typically 20 to 30% too narrow, by our tests.", "With spin–orbit coupling a gap in r²SCAN+rVV10 is usually too narrow, so it needn't be nearer the real one than the gap without."], "structure": {"cell": {"a": 9.869, "b": 11.754, "c": 6.148}, "sites": [["Ac", "4c", 0, 0.1015, 0.25], ["Ac", "8g", 0.2163, 0.3944, 0.25], ["Sb", "4c", 0, 0.6813, 0.25], ["N", "8e", 0.1592, 0, 0]], "relaxed_in": "r²SCAN+rVV10", "starting_structure": "a calculated one from the Alexandria database"}, "values": {"mean_charges_e": {"Ac": 1.83, "Sb": -1.85, "N": -1.82}, "charges_of_unlike_sites_e": {"Ac1": 1.89, "Ac2": 1.79}, "mean_basin_volumes_Å3": {"Ac": 28.9, "Sb": 57.2, "N": 17.2}}, "ground_state": {"method": "r²SCAN+rVV10", "program": "our DFT code", "energy_above_hull_meV_per_atom": 32, "magnetic_order": "none"}, "run_times": {"this_property": ["Our DFT code, r²SCAN+rVV10 single point with Bader charges (12 atoms, 120 k-points): 95 s on 4 vCPUs (Intel Xeon)."]}}